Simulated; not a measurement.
{"material": "amorphous Hf₆₇Zr₂₅Al₈ oxide", "nominal_atomic_percent": {"Al": 2.7, "Hf": 22.64, "O": 66.22, "Zr": 8.45}, "how_its_cells_were_made": "The learned potential PET-MAD-S 1.6 cooled 6 melts of about 100 atoms (starting temperature 4300 to 4500 K) at 95 to 98 K/ps, with its pressure corrected to DFT's, to 45% of their starting temperature, and then to 300 K in a few ps. VASP, in r²SCAN+rVV10 without spin, then relaxed each glass's atoms and volume at 0 K. Springs kept the hot anions from pairing. So fast a quench leaves more disorder than a real glass has, and the composition may really crystallise or unmix.", "cell": "Number 2 of 6. One cell's values scatter about the glass's.", "atoms_in_the_cell": {"Al": 4, "Hf": 22, "O": 66, "Zr": 8}, "structure": {"method": "A learned potential's quench, last relaxed in r²SCAN+rVV10 by our DFT code.", "cubic_cell_side_angstrom": 10.449, "positions_angstrom": {"Al": [[6.52, 2.43, 3.54], [9.42, 6.56, 5.99], [1.12, 1.9, 2.93], [1.25, 5.53, 7.88]], "Hf": [[6.65, 6.32, 7.91], [3.63, 7.52, 7.73], [3.65, 0.87, 7.32], [4.41, 4.36, 6.16], [2.13, 6.55, 4.21], [6.14, 9.22, 2.65], [9.46, 4.56, 3.12], [5.17, 1.48, 0.94], [6.39, 9.26, 9.65], [1.35, 6.33, 0.44], [3.24, 4.17, 2.58], [6.73, 1.8, 8.53], [9.42, 8.32, 8.34], [2.04, 2.97, 10.25], [3.92, 1.38, 4.26], [6.96, 4.21, 0.56], [1.28, 9.57, 1.95], [9.09, 8.91, 3.7], [0.51, 0.6, 8.66], [3.3, 9.8, 10.09], [9.41, 3.89, 8.85], [7.47, 3.8, 5.9]], "O": [[8.24, 9.87, 5.33], [3.23, 1.36, 0.38], [1.55, 3.19, 1.74], [1.35, 10.16, 10.3], [5.26, 0.64, 6.12], [0.17, 4.18, 7.22], [2.44, 2.83, 4.02], [2.4, 0.57, 2.93], [0.08, 9.59, 7.13], [8.01, 4.9, 7.63], [10.34, 7.58, 4.84], [7.57, 7.64, 3.53], [2.81, 0.16, 5.56], [0.05, 6.76, 7.39], [4.92, 9.84, 1.01], [4.66, 5.77, 7.66], [8.45, 2.33, 7.28], [7.19, 10.26, 7.97], [7.73, 5.64, 2.01], [4.57, 8.07, 9.68], [0.55, 1.62, 6.67], [6.88, 2.44, 1.8], [0.07, 2.27, 9.74], [10.0, 8.49, 1.94], [0.1, 10.28, 4.34], [2.81, 9.5, 8.04], [7.29, 4.13, 3.76], [2.42, 5.01, 6.56], [1.93, 8.46, 3.58], [7.71, 2.01, 4.83], [5.24, 3.03, 4.68], [5.56, 2.9, 10.0], [2.33, 1.77, 8.59], [7.69, 7.65, 9.2], [6.97, 0.6, 10.44], [8.99, 5.1, 5.16], [3.9, 5.39, 4.3], [2.47, 8.17, 0.77], [9.2, 3.16, 1.79], [4.89, 0.41, 8.94], [6.0, 5.76, 9.97], [10.3, 5.87, 1.75], [2.63, 7.61, 5.96], [2.58, 6.14, 2.22], [5.61, 0.73, 3.24], [8.02, 10.33, 2.57], [8.58, 5.21, 10.15], [2.31, 6.64, 8.91], [5.89, 3.22, 7.25], [8.02, 2.75, 9.83], [5.24, 4.9, 1.92], [0.84, 4.73, 9.54], [3.28, 2.6, 6.29], [10.35, 2.55, 4.23], [0.95, 4.95, 4.14], [4.3, 2.55, 2.38], [7.16, 8.45, 0.95], [3.1, 4.72, 0.33], [8.11, 7.53, 6.73], [10.28, 7.41, 9.96], [6.22, 5.51, 5.69], [0.07, 0.84, 1.89], [5.17, 7.36, 2.3], [9.38, 10.09, 9.45], [5.49, 8.76, 4.52], [5.6, 8.14, 7.45]], "Zr": [[6.22, 5.98, 3.54], [8.67, 7.06, 0.8], [4.44, 6.47, 0.68], [1.4, 9.23, 5.54], [6.45, 9.43, 6.11], [9.35, 1.14, 5.55], [1.3, 3.34, 5.76], [8.7, 1.32, 1.09]]}}, "density": {"method": "The volume that VASP's r²SCAN+rVV10 gave after the learned potential's quench.", "known_error": "It was 4% from the measured density (root mean square) in 45 oxide glasses and dense films.", "g_per_cm3": 8.47}, "thermal_conductivity": {"method": "Calculated by the harmonic theory of Allen and Feldman, in r²SCAN+rVV10 without spin, by our plane-wave PAW DFT code. That relaxed the cell's atoms again at its volume, to 0.003 eV/Å, and found its force constants by perturbation theory, at 500 eV and Γ. They were interpolated to 4×4×4 wavevectors, with the long-ranged forces of the Born charges. A mode's diffusivity sums its couplings to the others by the heat flux, and we gave that sum's delta function a Gaussian's standard deviation of 1.2 meV, which is four spacings of the lower half of the modes. The modes have Bose–Einstein statistics, and the structure is frozen at every temperature. Anharmonicity, the long free paths of sound waves, any electrons' heat and a film's interfaces are left out.", "known_error": "It usually reads low, and it failed its check on films. For about 55 bulk oxide glasses at room temperature, it gave a median 0.8 of the measured value, and 0.65 to 1.1 for eight in ten. About a quarter of those were measured as diffusivities, which we multiplied by our own heat capacities. For 19 oxide and nitride films the median was 0.8 too, but that range was 0.5 to 1.6, and it predicted the changes between one laboratory's films no better than assuming none. In–Zn and In–Ga–Zn oxides read 0.45 to 0.75, and no oxide of Hf or Zr could be checked. Other temperatures are nearly unchecked, and the cold values can be much lower still, as Si₃N₄'s was at 100 K.", "at_300_k_w_per_m_k": 1.02, "along_x_y_and_z_at_300_k_w_per_m_k": [1.05, 1.02, 0.998], "by_temperature_w_per_m_k": {"100 K": 0.472, "150 K": 0.675, "200 K": 0.831, "250 K": 0.943, "300 K": 1.02, "400 K": 1.12, "500 K": 1.18, "600 K": 1.21}}, "dielectric_response": {"method": "Perturbation theory in r²SCAN+rVV10 by our DFT code, on a shifted 2×2×2 mesh, with the ions' part from the harmonic modes at Γ. One soft mode can dominate that part in a cell.", "known_error": "These weren't themselves checked against measurements. In 356 oxide cells both constants were a median 2% above those of a method in VASP, whose static constant erred by about 25% against measured oxides. That one was 1.6 to 1.8 times too high for five of nine films with much La or Zr, and only 0.4 to 0.6 of the four highest measured constants, those of Nb₂O₅, SrTa₂O₆, LaLuO₃ and a bismuth borate.", "electronic_dielectric_constant": 4.62, "static_dielectric_constant": 23.4, "mean_born_charges_e": {"Al": 3.04, "Hf": 5.07, "O": -2.51, "Zr": 5.24}}, "run_times": ["r²SCAN+rVV10 relaxation, perturbation theory with a field and Allen–Feldman sums in our DFT code (100 atoms): 844 s on 16 vCPUs (AMD EPYC)."]}